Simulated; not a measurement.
{"material": "amorphous Si₄₉Se₅₁", "nominal_atomic_percent": {"Se": 51.0, "Si": 49.0}, "how_its_cells_were_made": "A learned potential (a NEP) cooled 6 melts of about 100 atoms (starting temperature 1200 K) at 0.7 K/ps, under 0.3 GPa, and another, PET-MAD, annealed them. VASP, in r²SCAN+rVV10 without spin, then relaxed each glass's atoms and volume at 0 K. The melts were cooled under a load, which was chosen to bring six trial glasses near their measured densities. So fast a quench leaves more disorder than a real glass has, and the composition may really crystallise or unmix.", "cell": "Number 3 of 6. One cell's values scatter about the glass's.", "atoms_in_the_cell": {"Se": 51, "Si": 49}, "structure": {"method": "A learned potential's quench, last relaxed in r²SCAN+rVV10 by our DFT code.", "cubic_cell_side_angstrom": 13.862, "positions_angstrom": {"Se": [[4.93, 5.27, 11.96], [0.5, 12.29, 12.99], [8.41, 12.97, 1.38], [9.49, 9.83, 5.14], [7.13, 8.9, 7.41], [9.1, 5.79, 6.82], [5.79, 6.69, 4.88], [10.13, 13.1, 8.33], [7.03, 10.96, 10.12], [2.22, 2.34, 12.52], [12.71, 9.22, 11.96], [2.67, 13.06, 6.02], [2.69, 9.32, 11.97], [0.65, 11.15, 9.43], [4.11, 7.49, 9.08], [7.36, 2.19, 3.27], [12.85, 0.61, 1.85], [11.18, 0.59, 11.8], [3.99, 10.98, 8.28], [11.55, 9.55, 7.89], [4.35, 2.98, 5.57], [0.4, 8.36, 1.06], [1.27, 8.45, 7.04], [9.74, 10.66, 12.55], [6.53, 13.21, 6.99], [10.37, 13.73, 4.72], [11.31, 7.39, 3.04], [2.27, 13.86, 9.46], [11.17, 3.43, 3.81], [8.45, 5.49, 1.83], [4.02, 8.26, 1.61], [12.79, 5.16, 6.52], [7.75, 1.17, 10.01], [4.91, 4.7, 1.79], [7.96, 6.61, 10.11], [13.82, 1.78, 6.22], [5.25, 10.67, 4.39], [12.73, 3.65, 12.49], [11.59, 11.04, 2.3], [0.82, 3.4, 9.18], [1.27, 6.39, 11.4], [6.49, 8.6, 12.84], [10.19, 7.35, 13.18], [4.49, 2.3, 9.37], [5.28, 11.65, 13.64], [8.16, 9.3, 1.96], [4.53, 13.64, 2.91], [8.42, 2.39, 6.59], [1.38, 4.07, 1.33], [11.11, 3.01, 8.95], [12.04, 6.08, 9.8]], "Si": [[3.82, 13.1, 0.75], [6.98, 6.65, 7.06], [8.2, 12.12, 11.71], [0.22, 6.87, 5.71], [11.95, 12.1, 4.36], [10.93, 1.29, 2.96], [4.05, 5.23, 5.9], [13.68, 4.78, 10.74], [8.64, 8.98, 13.6], [8.85, 1.32, 1.69], [5.66, 12.44, 9.01], [9.08, 3.85, 8.19], [0.72, 10.49, 11.62], [8.71, 5.66, 13.42], [8.26, 0.5, 7.88], [13.48, 7.7, 10.47], [3.42, 2.95, 1.7], [6.99, 3.74, 1.65], [1.43, 0.72, 4.8], [2.32, 2.07, 10.28], [8.96, 3.71, 12.15], [13.85, 13.23, 3.54], [10.96, 2.82, 11.27], [0.79, 9.22, 3.15], [2.79, 8.05, 3.59], [9.51, 13.61, 10.49], [6.04, 1.31, 12.69], [3.39, 12.03, 4.07], [2.15, 6.04, 4.63], [2.81, 2.44, 3.91], [7.77, 2.46, 13.73], [6.98, 13.17, 13.42], [1.27, 4.15, 3.62], [12.87, 8.38, 4.41], [5.55, 4.28, 9.97], [13.21, 3.56, 4.88], [4.84, 9.02, 7.54], [4.47, 0.02, 10.62], [1.39, 11.47, 2.93], [10.17, 9.38, 3.01], [6.91, 6.49, 12.15], [11.73, 10.06, 5.65], [7.86, 4.28, 10.14], [2.02, 11.61, 0.73], [5.07, 5.68, 8.08], [4.4, 8.7, 5.22], [2.36, 9.32, 0.39], [3.99, 1.44, 13.81], [13.69, 9.17, 8.65]]}}, "density": {"method": "The volume that VASP's r²SCAN+rVV10 gave after the learned potential's quench.", "known_error": "It was about 4% under the measured density in 32 chalcogenide glasses and films.", "g_per_cm3": 3.37}, "thermal_conductivity": {"method": "Calculated by the harmonic theory of Allen and Feldman, in r²SCAN+rVV10 without spin, by our plane-wave PAW DFT code. That relaxed the cell's atoms again at its volume, to 0.003 eV/Å, and found its force constants by perturbation theory, at 300 eV and Γ. They were interpolated to 4×4×4 wavevectors, with the long-ranged forces of the Born charges. A mode's diffusivity sums its couplings to the others by the heat flux, and we gave that sum's delta function a Gaussian's standard deviation of 0.6 meV, which is four spacings of the lower half of the modes. The modes have Bose–Einstein statistics, and the structure is frozen at every temperature. Anharmonicity, the long free paths of sound waves, any electrons' heat and a film's interfaces are left out.", "known_error": "It usually reads low, and it failed its check on changes. For about 35 chalcogenide glasses and films at room temperature, it gave a median of about 0.75 of the measured value, and 0.6 to 1.15 for eight in ten. Most bulk selenides read about 0.7, as did Ge₂Sb₂Te₅, the best-measured film, while one laboratory's films and two Te-rich glasses mostly read high. It followed the changes among bulk Ge–Ga–Se glasses, but among like tellurides it did worse than assuming none. Other temperatures are unchecked, and many such glasses soften or crystallise below 600 K.", "at_300_k_w_per_m_k": 0.214, "along_x_y_and_z_at_300_k_w_per_m_k": [0.182, 0.257, 0.203], "by_temperature_w_per_m_k": {"100 K": 0.165, "150 K": 0.187, "200 K": 0.201, "250 K": 0.209, "300 K": 0.214, "400 K": 0.22, "500 K": 0.223, "600 K": 0.224}}, "dielectric_response": {"method": "Perturbation theory in r²SCAN+rVV10 by our DFT code, on one shifted k-point, with the ions' part from the harmonic modes at Γ. One soft mode can dominate that part in a cell.", "known_error": "These weren't checked against measurements, and defect levels in a quenched cell's gap can inflate them. In 99 chalcogenide cells the electronic constant was a median 6% above that of a method in VASP, and the static one 9%.", "electronic_dielectric_constant": 6.77, "static_dielectric_constant": 8.54, "mean_born_charges_e": {"Se": -1.34, "Si": 1.39}}, "run_times": ["r²SCAN+rVV10 relaxation, perturbation theory with a field and Allen–Feldman sums in our DFT code (100 atoms): 781 s on 16 vCPUs (AMD EPYC)."]}